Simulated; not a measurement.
{"formula": "Mg2Ag3Au4", "space_group": "C2/m", "property": "Bader charges", "method": {"name": "r²SCAN, with Bader's analysis of the density", "program": "our DFT code", "known_error": "In our tests on over 100 crystals, our DFT code's and VASP's mean charges of an element differed by 0.01 e in the median, and by about 0.3 e at most, in perchlorates, where our DFT code's match a calculation with all the electrons."}, "notes": ["Sites are numbered by element in the order of the structure's list, and are given only where an element's atoms differ by 0.05 e or more.", "A Bader charge is not an oxidation state: in a salt it's usually smaller, and in an alloy it also counts how the atoms share the space.", "Our own script averages the atoms' charges, and gives any maximum of the density on a bond between two like atoms of a non-metal or metalloid to those atoms.", "Electrons between the atoms, as in an electride, count as an atom's unless the density has a maximum there.", "The values leave out spin–orbit coupling."], "structure": {"cell": {"a": 9.053, "b": 4.103, "c": 8.749, "beta": 106.52}, "sites": [["Mg", "4i", 0.3298, 0, 0.7795], ["Ag", "2a", 0, 0, 0], ["Ag", "4i", 0.3355, 0, 0.4471], ["Au", "4i", 0.0045, 0, 0.3297], ["Au", "4i", 0.3335, 0, 0.1118]], "relaxed_in": "r²SCAN", "starting_structure": "a calculated one from the Alexandria database"}, "values": {"mean_charges_e": {"Mg": 1.63, "Ag": -0.11, "Au": -0.73}, "charges_of_unlike_sites_e": {"Au1": -0.69, "Au2": -0.77}, "mean_basin_volumes_Å3": {"Mg": 5.8, "Ag": 18.1, "Au": 22.5}}, "ground_state": {"method": "r²SCAN", "program": "our DFT code", "energy_above_hull_meV_per_atom": 14, "magnetic_order": "none"}, "run_times": {"this_property": ["Our DFT code, r²SCAN single point with Bader charges (9 atoms, 576 k-points): 13 s on 16 vCPUs (AMD EPYC)."]}}